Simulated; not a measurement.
{"formula": "Ba4AsPO", "space_group": "Cmcm", "property": "Seebeck coefficient against doping and temperature", "of": {"carriers": "electrons"}, "method": {"name": "Boltzmann equation at a constant relaxation time, on r²SCAN's bands with spin–orbit coupling and without rVV10", "program": "The DFT code and BoltzTraP2 26.3.1", "known_error": "In our tests on 18 doped crystals with gaps under 1 eV in r²SCAN, it missed 76 measured coefficients by 24 μV/K in the median, and nine in ten by under 100. Our checks add no k-points between the lines that a note describes, so a value can occasionally be off by several times what they show, above all where many bands cross near an edge, as in a supercell."}, "notes": ["Each mass is that of one parabolic band with as many electrons and the same conductivity or Seebeck coefficient. Those are of the electrons alone, and count the undoped crystal's own among them.", "The values without an axis are for grains of all orientations side by side.", "While one sign of carrier conducts, the coefficient depends on how the relaxation time changes with energy, and not on its length. The second set of values has scattering in proportion to the density of states, which in doped crystals missed measurements by more, nearly always falling short, and sometimes had the wrong sign.", "Doping only moves the Fermi level in the static crystal's bands, which is crude at 10²¹ per cm³. Phonon drag and polarons are left out, and whether the crystal can be so doped or so heated isn't calculated."], "caution": "Some of these results are doubtful; see the notes after them.", "values": {"net_doping_per_cm3": [1e+18, 1e+19, 1e+20, 1e+21], "seebeck_coefficient_microvolt_per_K": {"300 K": [-353, -169, -50, null], "600 K": [-447, -254, -97, null], "900 K": [-481, -312, -142, null]}, "seebeck_coefficient_with_scattering_by_density_of_states_microvolt_per_K": {"300 K": [-303, -124, -19, null], "600 K": [-389, -197, -42, null], "900 K": [-431, -245, -71, null]}, "seebeck_coefficient_by_axis_microvolt_per_K": {"a": {"300 K": [-353, -169, -50, null], "600 K": [-447, -255, -100, null], "900 K": [-484, -315, -146, null]}, "b": {"300 K": [-356, -172, -48, null], "600 K": [-445, -252, -81, null], "900 K": [-464, -295, -111, null]}, "c": {"300 K": [-352, -168, -51, null], "600 K": [-447, -254, -100, null], "900 K": [-483, -314, -146, null]}}, "conductivity_over_relaxation_time_1e18_per_ohm_m_s": {"300 K": [0.091, 0.88, 7.1, null], "600 K": [0.082, 0.8, 6.7, null], "900 K": [0.076, 0.7, 6.0, null]}, "conductivity_over_relaxation_time_by_axis_1e18_per_ohm_m_s": {"a": {"300 K": [0.12, 1.2, 9.4, null], "600 K": [0.11, 1.0, 8.8, null], "900 K": [0.1, 0.93, 8.0, null]}, "b": {"300 K": [0.033, 0.33, 2.7, null], "600 K": [0.03, 0.3, 2.4, null], "900 K": [0.027, 0.25, 2.0, null]}, "c": {"300 K": [0.12, 1.2, 9.3, null], "600 K": [0.11, 1.0, 8.7, null], "900 K": [0.1, 0.92, 7.9, null]}}, "undoped_seebeck_coefficient_microvolt_per_K": {"600 K": -351, "900 K": -298}, "undoped_seebeck_coefficient_with_scattering_by_density_of_states_microvolt_per_K": {"600 K": -653, "900 K": -489}, "undoped_seebeck_coefficient_by_axis_microvolt_per_K": {"a": {"600 K": -348, "900 K": -302}, "b": {"600 K": -373, "900 K": -264}, "c": {"600 K": -348, "900 K": -302}}, "undoped_conductivity_over_relaxation_time_1e18_per_ohm_m_s": {"600 K": 0.00056, "900 K": 0.022}, "undoped_conductivity_over_relaxation_time_by_axis_1e18_per_ohm_m_s": {"a": {"600 K": 0.00074, "900 K": 0.029}, "b": {"600 K": 0.0002, "900 K": 0.0081}, "c": {"600 K": 0.00074, "900 K": 0.029}}, "undoped_carriers_of_each_sign_per_cm3": {"600 K": 4900000000000000.0, "900 K": 2.4e+17}, "fermi_level_above_the_conduction_band_bottom_eV": {"300 K": [-0.04, 0.03, 0.2, null], "600 K": [-0.14, -0.01, 0.18, null], "900 K": [-0.26, -0.08, 0.15, null]}, "conductivity_mass_in_electron_masses": {"300 K": [0.31, 0.32, 0.39, null], "600 K": [0.35, 0.35, 0.42, null], "900 K": [0.4, 0.4, 0.47, null]}, "seebeck_mass_in_electron_masses": {"300 K": [0.33, 0.34, 0.36, null], "600 K": [0.35, 0.35, 0.38, null], "900 K": [0.37, 0.38, 0.41, null]}, "highest_power_factor_over_relaxation_time_1e10_W_per_m_K2_s": {"300 K": 2.6, "600 K": 6.8, "900 K": 15}, "doping_at_that_power_factor_per_cm3": {"300 K": 2e+19, "600 K": 4e+19, "900 K": 8e+20}, "seebeck_coefficient_at_that_power_factor_microvolt_per_K": {"300 K": -135, "600 K": -144, "900 K": -74}, "with_a_coefficient_of_at_least_100_microvolt_per_K": {"highest_power_factor_over_relaxation_time_1e10_W_per_m_K2_s": {"900 K": 12}, "doping_at_that_power_factor_per_cm3": {"900 K": 1e+20}, "seebeck_coefficient_at_that_power_factor_microvolt_per_K": {"900 K": -136}}, "gap_of_these_bands_eV": 0.91}, "structure": {"cell": {"a": 7.232, "b": 17.072, "c": 7.236}, "sites": [["Ba", "4c", 0, 0.0708, 0.25], ["Ba", "4c", 0, 0.4232, 0.25], ["Ba", "8d", 0.25, 0.25, 0], ["As", "4c", 0, 0.6135, 0.25], ["P", "4c", 0, 0.8847, 0.25], ["O", "4c", 0, 0.2551, 0.25]], "relaxed_in": "r²SCAN+rVV10", "starting_structure": "a calculated one from the Alexandria database"}, "ground_state": {"method": "r²SCAN+rVV10", "program": "dft", "energy_above_hull_meV_per_atom": 8, "magnetic_order": "none"}, "notes_on_the_results": {"notes": ["The undoped crystal's own electrons and holes change the coefficient by 10 μV/K or more up to 10¹⁸ per cm³ at 900 K, and the second set's often at heavier doping and lower temperature too. Those values hang on the gap, and on giving electrons and holes the same relaxation time. r²SCAN usually makes a gap too narrow. HSE06 gives these bands a gap of 1.19 eV.", "The bands have a gap of 0.91 eV, against a gap of 0.96 eV without spin–orbit coupling.", "Within 0.3 eV of their bottom, the conduction bands have minima at the zone-boundary point k = (0, 1, 0) (one valley). Here k is in the reciprocal axes of the conventional cell. Valleys with a barrier of under 15 meV between them count as one. Where two bands cross, the interpolation can make the crossing look like a valley.", "The sums count the calculated bands' states within 1.2 eV of the band edges, with BoltzTraP2's limit on the Fermi function's argument (fd._FD_XMAX) set to 60. For the second set, our script finds the mean squared velocity at each energy in bins of 0.005 meV, on up to eight randomly shifted k-meshes.", "BoltzTraP2 interpolated the bands from 312 k-points that symmetry leaves distinct, and misses further points near the edges by about 3 meV. The crystal's lattice planes lie up to 8.5 Å apart, so each k-point near a band edge was put on a line of 12 across the zone, at right angles to those planes. As a check, the sums were repeated with lines of half as many, and with a Fourier series that is smoother from one line to the next, each time with other random shifts. That changes the given tables of Seebeck coefficients and conductivities by 2% or less, with a coefficient's size taken as at least 86 μV/K and at most 500.", "The undoped values hang on the gap, and the coefficient above all on the assumption that electrons and holes have the same relaxation time. At 600 K they hold only for a perfect crystal, since a real one's defects can outnumber so few carriers. At 300 K so few carriers cross the gap that they aren't given.", "A null Seebeck coefficient at one doping is where the Fermi level would lie over 0.5 eV beyond the gap, which wasn't calculated.", "The highest power factor is sought among the dopings of 10¹⁷ to 10²¹ per cm³ that give the coefficient the carriers' own sign, and leave the Fermi level within 0.5 eV of the gap. At 900 K it is still rising at one of those limits. At 900 K its coefficient is under 100 μV/K in size, so the carriers' own conduction of heat would leave a poor thermoelectric.", "The remaining notes are on the crystal's structure and ground state.", "At its size, the gap in r²SCAN+rVV10 is typically 20 to 40% too narrow, by our tests, and can be under half the real one."]}, "run_times": {"this_property": ["r²SCAN single point, 2 runs (14 atoms): 14 s (24 k-points) and 21 s (90 k-points) on 4 vCPUs (AMD EPYC).", "r²SCAN single point with band energies (14 atoms, 24 k-points, bands at 48 k-points): 12 s on 16 vCPUs (AMD EPYC).", "r²SCAN single point with band energies (14 atoms, 24 k-points, bands at 4 k-points): 13 s on 4 vCPUs (AMD EPYC).", "r²SCAN+SOC single point with band energies, 3 runs (14 atoms, 24 k-points): from 25 s (bands at 31 k-points) to 2.4 min (bands at 82 k-points) on 16 vCPUs, summing to 3.2 min.", "r²SCAN+SOC single point with band energies (14 atoms, 24 k-points, bands at 213 k-points): 5.4 min on 16 vCPUs (Intel Xeon).", "BoltzTraP2, band interpolation and Boltzmann transport, 3 runs (14 atoms, 17 bands): from 17 s (207 irreducible k-points) to 23 s (312 irreducible k-points) on 4 vCPUs (Intel Xeon), summing to 60 s.", "BoltzTraP2, band interpolation and search for valleys (14 atoms, 17 bands, 105 irreducible k-points): 2 s on 4 vCPUs (AMD EPYC).", "Together these used 2.5 vCPU-hours."]}}